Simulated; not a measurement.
{"formula": "Na5Pr4Si4O16F", "space_group": "I-4", "property": "point defect", "of": {"defect": "F on O's site", "site": ["O", "8g", 0.2018, 0.7715, 0.0493]}, "method": {"name": "r²SCAN supercell at one k-point, searched from several starting structures in PBEsol, corrected for its size, and set against HSE06's band edges", "program": "VASP 6.6.1, with our DFT code for the band edges and the permittivity, and pydefect 0.10.1 for the correction"}, "notes": ["Aligned by the mean electrostatic potential, HSE06's valence-band top lies 0.78 eV below r²SCAN's, and its conduction-band bottom 0.15 eV above r²SCAN's, whose gap is 5.30 eV with the supercell's settings. The 4f electrons of Pr are held in the core, so any band edge, level or trapping that they would bring is left out. Unless it is said below, a deep level stays put while those edges move, so its depth changes by that edge's shift.", "The competing phases have Pr only as trivalent, so a real phase with another valence could raise the defect's least cost.", "The remaining notes are on the crystal's structure and ground state.", "Pr is calculated as trivalent, with its 4f electrons held in the core, so their moment and levels are left out. Its PAW file is pslibrary's, regenerated with an added f projector that was set by agreement with VASP.", "Pr's filled 4f level can really lie above the anions' bands, and narrow the gap greatly.", "The gap in r²SCAN is usually too narrow, unless a real 4f level lies inside it."], "caution": "Some of these results are doubtful; see the notes after them.", "values": {"host_band_gap_eV": 6.24, "stable_charges": [1, -1], "transition_levels": [{"charges": "+1/-1", "above_valence_band_eV": 5.01, "below_conduction_band_eV": 1.23}], "formation_energy_with_fermi_level_at_valence_band_top_eV": {"+1": -3.16, "0": 2.02, "-1": 6.87}, "formation_energy_with_fermi_level_in_mid_gap_eV": -0.04, "growth_for_these_energies": {"favours_the_defect": "most", "chemical_potentials_from_elements_at_0_K_eV": {"F": -5.24, "O": -4.67}, "in_equilibrium_with": ["elemental Si", "solid NaF from the Materials Project", "solid Na₂SiO₃ from the Materials Project", "solid NaPr₉Si₆O₂₆ (structure by analogy)"]}, "opposite_growth": {"chemical_potentials_from_elements_at_0_K_eV": {"F": -4.23, "O": -1.1}, "in_equilibrium_with": ["O₂ gas at 1000 K and 1 bar", "solid Na₂SiO₃ from the Materials Project", "solid Na₄SiO₄ from the Materials Project", "solid NaPr₉Si₆O₂₆ (structure by analogy)"], "adds_to_formation_energy_eV": 2.56}, "capture_of_a_carrier": {"charge_before": -1, "captures": "hole", "zero_phonon_line_eV": 4.85, "relaxation_energy_eV": 1.47, "mean_phonon_energy_meV": 73, "huang_rhys_factor": 20.1, "classical_barrier_to_nonradiative_capture_eV": 1.95, "emission_peak_if_radiative_eV": 3.38, "emission_width_at_300_K_eV": 0.82}}, "structure": {"cell": {"a": 12.019, "c": 5.495}, "sites": [["Na", "2a", 0, 0, 0], ["Na", "8g", 0.0885, 0.3947, 0.4839], ["Pr", "8g", 0.1177, 0.8155, 0.48], ["Si", "8g", 0.1008, 0.2478, 0.991], ["O", "8g", 0.0371, 0.2183, 0.7378], ["O", "8g", 0.0452, 0.1832, 0.22], ["O", "8g", 0.1052, 0.3825, 0.0333], ["O", "8g", 0.2018, 0.7715, 0.0493], ["F", "2b", 0, 0, 0.5]], "relaxed_in": "r²SCAN", "starting_structure": "a calculated one from the Materials Project"}, "ground_state": {"method": "r²SCAN", "program": "our DFT code", "energy_above_hull_meV_per_atom": 0, "magnetic_order_without_4f_moments": "none"}, "notes_on_the_results": {"notes": ["Charges from +1 to −1 were calculated, in a supercell of 90 atoms whose images lie 11.8 Å apart. There, at one mean-value k-point, away from Γ, VASP relaxed 13 defect structures with PBEsol, and then, with r²SCAN, the best at each charge that the defect held. A relaxation stops, often at its first step in the second functional, once it is predicted to gain under 4 meV more in the first or 8 meV in the second, and that gain is counted. One that runs out of steps may have up to 50 meV left. The size correction (after Kumagai and Oba) uses a static permittivity of 10.5 to 16.8 by axis. Of three sites it is on the one that is lowest at a charge of +1, by 0.15 and 0.30 eV in PBEsol. Its other charges were started only there, and on another site its levels may differ. Of the four sites that O has, only three were calculated.", "The level (+1/−1) takes more than one electron at once (negative U), and there the charge 0 lies 0.17 eV higher.", "At a charge of +1, it has 1 Si at 1.73 Å and 1 Pr at 2.56 Å, where O had 1 Si at 1.65 Å, 1 Pr at 2.44 Å and 1 Na at 2.49 Å (of which 1 Na is now 2.71 Å away). At a charge of −1, it has 1 Na at 2.16 Å and 2 Pr at 2.42 to 2.52 Å, where O had 1 Si at 1.65 Å, 2 Pr at 2.44 to 2.63 Å and 1 Na at 2.49 Å (of which 1 Si is now 3.21 Å away), and lies 0.6 Å off the site, and one Si atom has moved 1.0 Å away from the defect's site.", "At a charge of −1 the defect can capture a hole from the valence-band top, which frees 4.85 eV. The atoms then move, by 3.3 amu^½ Å in mass-weighted distance, and give 1.47 eV to phonons, so the emission peaks at 3.38 eV. Of that relaxation, 0.40 eV is the correction for the cell's size, mostly for the ions' polarisation beyond it. The motion and its forces are only those within the cell. By the forces that set off that motion, the phonons' mean energy is 73 meV, and so the Huang–Rhys factor is 20. That makes the band 0.77 eV wide at half its height in the cold, and 0.82 eV at 300 K. The two states' parabolas cross 2.0 eV up, which is the classical barrier to capture without light. Any error in HSE06's gap passes into these energies. This capture is at the level (0/−1), 4.85 eV above the valence-band top and 1.39 eV below the conduction-band bottom. That isn't among the levels above, since the state at a charge of 0 misses being stable by 0.17 eV where it comes nearest. In that state, with one unpaired electron and 56% of the atoms' spin on one Si and one O, it has 1 Na at 2.23 Å and 2 Pr at 2.41 to 2.54 Å, where O had 1 Si at 1.65 Å, 2 Pr at 2.44 to 2.63 Å and 1 Na at 2.49 Å (of which 1 Si is now 2.92 Å away), and lies 0.4 Å off the site, and one Si atom has moved 0.8 Å away from the defect's site. Stiff modes rule the phonons' mean energy, so the Huang–Rhys factor is a lower bound. The hole is taken from its band's edge, though by this method it first traps itself in this crystal, by 1.01 eV, which would lower the zero-phonon line by as much. In our tests in GaN, this method's emission peaks were 0.15 to 0.9 eV too low.", "F₂ and O₂ are taken as no richer than at 1000 K and 1 bar, and all else is at 0 K. With the Fermi level less than 3.16 eV above the valence-band top its energy is below zero, so it would form until it had pushed the Fermi level back.", "Only the nearest neighbours are listed, so longer bonds may be left out. HSE06 often makes so wide a gap too narrow, by a few tenths of an eV or, in the widest, by over 2 eV, so levels may lie further from one edge or both than is given, and one just inside the true gap may be missed. The edges' error also passes into the formation energies of charged states, and of those with a shallow or localised carrier."], "on_the_method": {"known_error": "This sort of defect wasn't checked systematically, but donors' levels deeper than 0.1 eV were 0.4 eV from measured ones on average, and anion vacancies' 0.6 eV; formation energies were 0.5 eV off for Schottky and Frenkel pairs, nearly all in halides, and a like calculation of neutral oxygen vacancies was 0.8 eV off."}}, "run_times": {"this_property": ["Our DFT code, r²SCAN single point (30 atoms, 24 k-points): 25 s on 4 vCPUs (Intel Xeon).", "Our DFT code, HSE06 single point with band energies (30 atoms, 24 k-points, bands at 1 k-point): 79 s on 16 vCPUs (AMD EPYC).", "Our DFT code, r²SCAN single point with band energies (30 atoms, 81 k-points, bands at 4 k-points): 14 s on 16 vCPUs (Intel Xeon).", "Our DFT code, r²SCAN DFPT Γ-point phonons, permittivity and Born charges with their ground state (30 atoms, 24 k-points): 25 min on 16 vCPUs (Intel Xeon).", "pydefect, finite-size charge corrections, 13 runs: 1 to 3 s each on 4 vCPUs (AMD EPYC), summing to 28 s.", "Its runs, timed or not, include those on the perfect crystal, and any on an element, but not those behind its hull of competing phases."]}}